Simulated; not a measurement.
{"formula": "Cs2VTe2S", "space_group": "C2/m", "property": "spin–orbit splittings at the band edges", "method": {"name": "r²SCAN with spin–orbit coupling", "program": "dft", "known_error": "In our tests on 11 semiconductors with no atom heavier than tellurium, r²SCAN's split-off energies were typically 5% under the measured ones (in Carrier and Wei, arXiv:cond-mat/0403409), while its gaps are usually too narrow, and its spin splittings have had only one test against measurement (Sakano et al., arXiv:1205.3005)."}, "notes": ["The bands, and so the gap, were made self-consistent with spin–orbit coupling, with no atom moved.", "The crystal has an inversion, which with time reversal keeps every level twofold, so no band's spins are split.", "Coordinates of k are in the reciprocal axes of the conventional cell.", "The remaining notes are on the crystal's structure and ground state.", "Without spin–orbit coupling, a narrow gap in r²SCAN+rVV10 of a compound of Sb, Te, Hg or Tl can be too wide as well as too narrow."], "structure": {"cell": {"a": 14.934, "b": 7.61, "c": 10.794, "beta": 128.14}, "sites": [["Cs", "4i", 0.0808, 0, 0.3335], ["Cs", "4i", 0.2687, 0, 0.168], ["V", "4i", 0.4066, 0, 0.8494], ["Te", "4i", 0.2077, 0, 0.7631], ["Te", "4i", 0.4078, 0, 0.6189], ["S", "4g", 0, 0.2663, 0]], "relaxed_in": "r²SCAN+rVV10", "starting_structure": "a calculated one from the Open Quantum Materials Database"}, "values": {"r²SCAN_gap_without_the_coupling_eV": 0.85, "r²SCAN_gap_with_the_coupling_eV": 0.85, "valence_top_at": "zone-boundary point k = (0.5, 0.5, −0.5)", "conduction_bottom_at": "Γ", "valence_spin_splitting_meV": 0, "valence_spin_splitting_coefficient_α_eV_Å": 0, "conduction_spin_splitting_meV": 0, "conduction_spin_splitting_coefficient_α_eV_Å": 0}, "ground_state": {"method": "r²SCAN+rVV10", "program": "dft", "energy_above_hull_meV_per_atom": 68, "magnetic_order": "none"}, "notes_on_the_results": {"notes": ["Without the coupling, neither edge is a threefold level that lies clear of the other bands, so no split-off energy is given."]}, "run_times": {"this_property": ["r²SCAN single point, 2 runs (12 atoms): 8 s (24 k-points) and 28 s (96 k-points) on 4 vCPUs (Intel Xeon).", "r²SCAN single point with band energies, 2 runs (12 atoms, 48 k-points): 11 s (bands at 36 k-points) and 22 s (bands at 107 k-points) on 16 vCPUs (Intel Xeon).", "r²SCAN+SOC single point with band energies (12 atoms, 36 k-points, with a search for the band edges over many further k-points): 13 s on 16 vCPUs (AMD EPYC).", "Together these used 15 vCPU-minutes."]}}